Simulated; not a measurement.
{"series": "Ions by the loss of OSiMe3 from Al(OSiMe3)X2, in the gas", "what_changes": "the ligand X", "about": "These values are gathered from the members' own records, and the series may have further members that aren't given here. A pair of members is compared in the methods that have both. The methods disagree on it if two put it in opposite orders, each by more than any stated margin, and it's otherwise too close to tell if one is within that margin. Signs are counted likewise. A percentage is null where the mean size is within the margin. Agreement between methods doesn't show that they're right.", "quantities": [{"quantity": "the threshold at 0 K of dissociative attachment, with the electron on what is lost, in eV", "methods_and_checks": ["A threshold is the least energy that an electron has to bring for the parts at rest, with no barrier or resonance calculated, and a negative one means that the step gives out energy. Single points in PySCF, in a triple-zeta basis with diffuse functions (quadruple zeta for CCSD(T)), on ωB97X-D3(BJ) structures, with a shared spin–orbit shift and, unless the value is vertical, zero-point energy. A member may never have been made. Each ion has the lowest form that any start reached. Other isomers weren't searched for, and may lie lower. Thresholds of attachment aren't checked against measurements."], "members": [{"member": "e⁻ + AlH2(OSiMe3) → AlH2 + OSiMe3⁻ (X = H)", "ωB97M-V": 2.93, "PBE0-D3(BJ)": 2.77, "r²SCAN-D4": 2.74, "B2GP-PLYP-D3(BJ)": 2.9, "CCSD(T)": 2.85}, {"member": "e⁻ + AlMe2(OSiMe3) → AlMe2 + OSiMe3⁻ (X = Me)", "ωB97M-V": 3.04, "PBE0-D3(BJ)": 2.86, "r²SCAN-D4": 2.83, "B2GP-PLYP-D3(BJ)": 2.98, "CCSD(T)": 2.95}, {"member": "e⁻ + AlCl2(OSiMe3) → AlCl2 + OSiMe3⁻ (X = Cl)", "ωB97M-V": 2.85, "PBE0-D3(BJ)": 2.71, "r²SCAN-D4": 2.66, "B2GP-PLYP-D3(BJ)": 2.82, "CCSD(T)": 2.79}], "agreement": {"margin": 0.05, "all methods": {"on_each_member's_sign": {"agree": 3, "disagree": 0}, "on_each_pair's_order": {"agree": 3, "disagree": 0}}, "PBE0-D3(BJ) against ωB97M-V": {"on_each_member's_sign": {"agree": 3, "disagree": 0}, "on_each_pair's_order": {"agree": 3, "disagree": 0}, "mean_difference": -0.16, "mean_absolute_difference_as_percent_of_the_mean_size": 5.4, "mean_absolute_difference_in_changes_between_members_as_percent_of_their_mean_size": 21.1}, "r²SCAN-D4 against ωB97M-V": {"on_each_member's_sign": {"agree": 3, "disagree": 0}, "on_each_pair's_order": {"agree": 3, "disagree": 0}, "mean_difference": -0.197, "mean_absolute_difference_as_percent_of_the_mean_size": 6.7, "mean_absolute_difference_in_changes_between_members_as_percent_of_their_mean_size": 10.5}, "B2GP-PLYP-D3(BJ) against ωB97M-V": {"on_each_member's_sign": {"agree": 3, "disagree": 0}, "on_each_pair's_order": {"agree": 3, "disagree": 0}, "mean_difference": -0.04, "mean_absolute_difference_as_percent_of_the_mean_size": 1.4, "mean_absolute_difference_in_changes_between_members_as_percent_of_their_mean_size": 15.8}, "CCSD(T) against ωB97M-V": {"on_each_member's_sign": {"agree": 3, "disagree": 0}, "on_each_pair's_order": {"agree": 3, "disagree": 0}, "mean_difference": -0.0767, "mean_absolute_difference_as_percent_of_the_mean_size": 2.6, "mean_absolute_difference_in_changes_between_members_as_percent_of_their_mean_size": 15.8}}}, {"quantity": "the threshold at 0 K of dissociative ionisation, in eV", "methods_and_checks": ["A threshold is the least energy that an electron has to bring for the parts at rest, with no barrier or resonance calculated, and a negative one means that the step gives out energy. Single points in PySCF, in a triple-zeta basis with diffuse functions (quadruple zeta for CCSD(T)), on ωB97X-D3(BJ) structures, with a shared spin–orbit shift and, unless the value is vertical, zero-point energy. A member may never have been made. Each ion has the lowest form that any start reached. Other isomers weren't searched for, and may lie lower. The check that follows covers only the members that are marked as within it. On 16 measured thresholds of dissociative ionisation (of halomethanes, three hydrides and three carbonyls), ωB97M-V is off by a mean of 0.25 eV (2.1%), which passes the limit of 3% that was set beforehand, as do its trends."], "members": [{"member": "e⁻ + AlH2(OSiMe3) → AlH2⁺ + OSiMe3 + 2 e⁻ (X = H)", "ωB97M-V": 12.79, "PBE0-D3(BJ)": 12.73, "r²SCAN-D4": 12.79, "B2GP-PLYP-D3(BJ)": 12.92, "CCSD(T)": 12.99}, {"member": "e⁻ + AlMe2(OSiMe3) → AlMe2⁺ + OSiMe3 + 2 e⁻ (X = Me)", "ωB97M-V": 11.93, "PBE0-D3(BJ)": 11.8, "r²SCAN-D4": 11.86, "B2GP-PLYP-D3(BJ)": 12.04, "CCSD(T)": 12.17}, {"member": "e⁻ + AlCl2(OSiMe3) → AlCl2⁺ + OSiMe3 + 2 e⁻ (X = Cl)", "ωB97M-V": 13.48, "PBE0-D3(BJ)": 13.38, "r²SCAN-D4": 13.39, "B2GP-PLYP-D3(BJ)": 13.6, "CCSD(T)": 13.66}], "agreement": {"margin": 0.05, "all methods": {"on_each_member's_sign": {"agree": 3, "disagree": 0}, "on_each_pair's_order": {"agree": 3, "disagree": 0}}, "PBE0-D3(BJ) against ωB97M-V": {"on_each_member's_sign": {"agree": 3, "disagree": 0}, "on_each_pair's_order": {"agree": 3, "disagree": 0}, "mean_difference": -0.0967, "mean_absolute_difference_as_percent_of_the_mean_size": 0.8, "mean_absolute_difference_in_changes_between_members_as_percent_of_their_mean_size": 4.5}, "r²SCAN-D4 against ωB97M-V": {"on_each_member's_sign": {"agree": 3, "disagree": 0}, "on_each_pair's_order": {"agree": 3, "disagree": 0}, "mean_difference": -0.0533, "mean_absolute_difference_as_percent_of_the_mean_size": 0.4, "mean_absolute_difference_in_changes_between_members_as_percent_of_their_mean_size": 5.8}, "B2GP-PLYP-D3(BJ) against ωB97M-V": {"on_each_member's_sign": {"agree": 3, "disagree": 0}, "on_each_pair's_order": {"agree": 3, "disagree": 0}, "mean_difference": 0.12, "mean_absolute_difference_as_percent_of_the_mean_size": 0.9, "mean_absolute_difference_in_changes_between_members_as_percent_of_their_mean_size": 1.3}, "CCSD(T) against ωB97M-V": {"on_each_member's_sign": {"agree": 3, "disagree": 0}, "on_each_pair's_order": {"agree": 3, "disagree": 0}, "mean_difference": 0.207, "mean_absolute_difference_as_percent_of_the_mean_size": 1.6, "mean_absolute_difference_in_changes_between_members_as_percent_of_their_mean_size": 3.9}}}, {"quantity": "the threshold at 0 K of dissociative attachment, with the electron on what remains, in eV", "methods_and_checks": ["A threshold is the least energy that an electron has to bring for the parts at rest, with no barrier or resonance calculated, and a negative one means that the step gives out energy. Single points in PySCF, in a triple-zeta basis with diffuse functions (quadruple zeta for CCSD(T)), on ωB97X-D3(BJ) structures, with a shared spin–orbit shift and, unless the value is vertical, zero-point energy. A member may never have been made. Each ion has the lowest form that any start reached. Other isomers weren't searched for, and may lie lower. Thresholds of attachment aren't checked against measurements."], "members": [{"member": "e⁻ + AlH2(OSiMe3) → AlH2⁻ + OSiMe3 (X = H)", "ωB97M-V": 4.71, "PBE0-D3(BJ)": 4.51, "r²SCAN-D4": 4.58, "B2GP-PLYP-D3(BJ)": 4.93, "CCSD(T)": 4.78}, {"member": "e⁻ + AlMe2(OSiMe3) → AlMe2⁻ + OSiMe3 (X = Me)", "ωB97M-V": 5.0, "PBE0-D3(BJ)": 4.83, "r²SCAN-D4": 4.88, "B2GP-PLYP-D3(BJ)": 5.14, "CCSD(T)": 5.01}, {"member": "e⁻ + AlCl2(OSiMe3) → AlCl2⁻ + OSiMe3 (X = Cl)", "ωB97M-V": 3.32, "PBE0-D3(BJ)": 3.22, "r²SCAN-D4": 3.34, "B2GP-PLYP-D3(BJ)": 3.54, "CCSD(T)": 3.49}], "agreement": {"margin": 0.05, "all methods": {"on_each_member's_sign": {"agree": 3, "disagree": 0}, "on_each_pair's_order": {"agree": 3, "disagree": 0}}, "PBE0-D3(BJ) against ωB97M-V": {"on_each_member's_sign": {"agree": 3, "disagree": 0}, "on_each_pair's_order": {"agree": 3, "disagree": 0}, "mean_difference": -0.157, "mean_absolute_difference_as_percent_of_the_mean_size": 3.6, "mean_absolute_difference_in_changes_between_members_as_percent_of_their_mean_size": 6.0}, "r²SCAN-D4 against ωB97M-V": {"on_each_member's_sign": {"agree": 3, "disagree": 0}, "on_each_pair's_order": {"agree": 3, "disagree": 0}, "mean_difference": -0.0767, "mean_absolute_difference_as_percent_of_the_mean_size": 2.1, "mean_absolute_difference_in_changes_between_members_as_percent_of_their_mean_size": 8.9}, "B2GP-PLYP-D3(BJ) against ωB97M-V": {"on_each_member's_sign": {"agree": 3, "disagree": 0}, "on_each_pair's_order": {"agree": 3, "disagree": 0}, "mean_difference": 0.193, "mean_absolute_difference_as_percent_of_the_mean_size": 4.5, "mean_absolute_difference_in_changes_between_members_as_percent_of_their_mean_size": 4.8}, "CCSD(T) against ωB97M-V": {"on_each_member's_sign": {"agree": 3, "disagree": 0}, "on_each_pair's_order": {"agree": 3, "disagree": 0}, "mean_difference": 0.0833, "mean_absolute_difference_as_percent_of_the_mean_size": 1.9, "mean_absolute_difference_in_changes_between_members_as_percent_of_their_mean_size": 9.5}}}]}